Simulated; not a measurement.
{"material": "amorphous Al₀.₅Si₀.₅N₁.₁₇ on monolayer MoTe₂", "family": "amorphous insulators on monolayer channels", "design": {"channel": "MoTe2", "host": "Al", "guest": "Si", "share": 0.5, "nitrogen": 1}, "what": "one periodic stack of amorphous Al₀.₅Si₀.₅N₁.₁₇ and monolayer MoTe₂, with two interfaces", "formula": "Al43Mo12H8N103Si43Te24", "method": "A stack is periodic, with one perfect trigonal prismatic sheet of 12 formula units between the two faces of a film of the insulator. The film was melted and quenched alone by the learned potential PET-MAD, with every mass set to 25 u, and four hydrogens on each face, which extra anions balance (two H₂O in an oxide). Restraints kept it within 21 Å, the anions apart, and each hydrogen on an anion near its face. That potential, with D3's dispersion, laid the sheet on the film and set the stack's height. Then r²SCAN+rVV10 relaxed its atoms for up to about eight steps at Γ, and r²SCAN at one other k-point lined up the sheet and the film's middle by the potentials at their atoms. The insulator's edges are medians over 5 cells of the glass alone, which PET-MAD quenched and r²SCAN relaxed. They are from PBE0 with 1/ε∞ of exact exchange, in one snapshot of PET-MAD's zero-point and 300 K vibrations. The sheet is cut from the 2H crystal, as r²SCAN+rVV10 relaxes that. Its edges are the free sheet's in HSE06, each moved as spin–orbit coupling moves r²SCAN's. The code is our DFT code, but for the crystal, the spin–orbit shifts and the glass's ε∞, which are VASP's.", "check_against_measurements": {"summary": "This method failed its check, against 20 barriers for holes by photoemission on MoS₂ and WS₂ of one or more layers. A change of insulator was 1.31 eV off (root mean square), where 0.5 was allowed and predicting no change gives 1.28. The values were 1.0 eV off, and the worst, one each of TiO₂ and ZnO, 2.5 eV. Three changes of channel on silica were 0.95 eV off, against 0.57. Six conduction edges by internal photoemission were from 0.4 eV too low to 1.4 eV too high. These figures are from before hydrogen was tethered to the anions in the melt. The channel's gap, which the barrier for electrons subtracts, is unchecked, as are the density, the permittivity and the bonds.", "properties": {}}, "caveats": ["The barriers rest on the dipoles of the film's faces, which the potential and the assumed amount of hydrogen set, and the standard errors leave that out. The potential feels no long-range field, and nothing keeps a film unpolarised. So a stack's barriers are for the film's middle, between faces whose own can differ by 2 eV. An insulator that is grown on a sheet may meet it quite differently, and its screening of the sheet's gap isn't included.", "A stack has a gap if r²SCAN gives it over 0.3 eV at its one k-point. The others are averaged in, and the mean is unsound if they are the majority.", "By our own rule, a cell is partly crystallised if its cations' strongest Bragg peak is over half a perfect crystal's. Glassy ones have 0.15 to 0.4 of it, and some lie between.", "The hybrid's gaps of these glasses can miss those of real films by about 2 eV either way. Silica's is 9.9 eV against a measured 8.9 (Afanas'ev and Stesmans, 2000).", "The quick quench leaves defects in some films, such as molecules of water, or silicon with under four anions."], "this_stack": {"electron_barrier_ev": 2.252, "hole_barrier_ev": 0.638, "r2scan_gap_at_one_k_point_ev": 0.589}, "mean_of_all_stacks": {"electron_barrier_ev": 1.629, "hole_barrier_ev": 1.261, "percent_with_a_gap": 62.5}, "partly_crystallised": false, "strongest_bragg_peak_of_the_cations": 0.244, "closest_pair_across_without_hydrogen": {"atoms": "Te–Al", "angstrom": 2.8}, "hydrogens_on_no_anion": 0, "oxygens_with_two_or_more_hydrogens": 0, "silicons_with_under_four_anions": 4, "quench_ps": 13.8, "structure_from_learned_potential": {"lattice_angstrom": [[12.271, 0.0, 0.0], [-6.135, 10.627, 0.0], [0.0, 0.0, 26.466]], "sites_fractional": [["Mo", 0.1573, 0.6557, 0.0564], ["Te", 0.8239, 0.3222, 0.9862], ["Te", 0.8224, 0.3194, 0.1205], ["Mo", 0.3244, 0.9884, 0.056], ["Te", 0.9911, 0.6559, 0.9882], ["Te", 0.9891, 0.6536, 0.1239], ["Mo", 0.1581, 0.1559, 0.0555], ["Te", 0.8221, 0.8199, 0.989], ["Te", 0.8235, 0.823, 0.1242], ["Mo", 0.3244, 0.49, 0.0571], ["Te", 0.9924, 0.1538, 0.9859], ["Te", 0.9924, 0.1565, 0.1223], ["Mo", 0.4881, 0.8188, 0.0555], ["Te", 0.1592, 0.4904, 0.988], ["Te", 0.1544, 0.4865, 0.1237], ["Mo", 0.4917, 0.3232, 0.056], ["Te", 0.1545, 0.9857, 0.9881], ["Te", 0.1583, 0.9895, 0.1238], ["Mo", 0.6559, 0.6546, 0.0567], ["Te", 0.3246, 0.3262, 0.9892], ["Te", 0.3247, 0.3219, 0.1242], ["Mo", 0.827, 0.9894, 0.0545], ["Te", 0.4893, 0.6534, 0.9881], ["Te", 0.4901, 0.6551, 0.1248], ["Mo", 0.6566, 0.1549, 0.0539], ["Te", 0.3223, 0.8209, 0.9878], ["Te", 0.3244, 0.8221, 0.1242], ["Mo", 0.8234, 0.489, 0.055], ["Te", 0.4898, 0.1552, 0.9877], ["Te", 0.4924, 0.1559, 0.1232], ["Mo", 0.9894, 0.8211, 0.0568], ["Te", 0.6567, 0.4895, 0.9875], ["Te", 0.658, 0.4881, 0.1244], ["Mo", 0.991, 0.3208, 0.0538], ["Te", 0.6566, 0.9859, 0.9866], ["Te", 0.6586, 0.9874, 0.1194], ["Si", 0.4727, 0.3424, 0.5699], ["N", 0.8477, 0.4753, 0.7599], ["N", 0.8009, 0.2273, 0.7511], ["N", 0.2436, 0.6237, 0.3803], ["N", 0.4943, 0.4837, 0.2625], ["Al", 0.9616, 0.9358, 0.3482], ["N", 0.4717, 0.2354, 0.5258], ["Si", 0.3183, 0.6444, 0.5007], ["N", 0.0458, 0.5613, 0.6205], ["Al", 0.6904, 0.984, 0.2241], ["Al", 0.8715, 0.1337, 0.449], ["Al", 0.4155, 0.4761, 0.4941], ["N", 0.0379, 0.1171, 0.6409], ["N", 0.6841, 0.1312, 0.2266], ["Al", 0.5251, 0.6926, 0.5678], ["N", 0.9849, 0.774, 0.7813], ["N", 0.2198, 0.4778, 0.2786], ["Si", 0.7543, 0.2109, 0.346], ["Al", 0.6721, 0.8845, 0.634], ["Al", 0.9902, 0.3001, 0.7459], ["Si", 0.2045, 0.1333, 0.321], ["Si", 0.04, 0.0024, 0.4699], ["Al", 0.4814, 0.3295, 0.2831], ["Si", 0.7842, 0.9021, 0.5261], ["Al", 0.7293, 0.6997, 0.8431], ["N", 0.1079, 0.7784, 0.5458], ["N", 0.3371, 0.3374, 0.5853], ["Si", 0.4535, 0.4025, 0.3928], ["N", 0.8856, 0.3744, 0.2423], ["Al", 0.4715, 0.7621, 0.8399], ["N", 0.3344, 0.2119, 0.7876], ["Si", 0.8793, 0.8293, 0.7607], ["N", 0.9025, 0.8914, 0.7039], ["Si", 0.2931, 0.1438, 0.7251], ["N", 0.2865, 0.3133, 0.4806], ["N", 0.3705, 0.5679, 0.5414], ["N", 0.8643, 0.0834, 0.2393], ["N", 0.5658, 0.4329, 0.3446], ["N", 0.5614, 0.4765, 0.5358], ["Si", 0.285, 0.5203, 0.4064], ["N", 0.3133, 0.2585, 0.2923], ["N", 0.5799, 0.0985, 0.4848], ["N", 0.8272, 0.9565, 0.3368], ["N", 0.6689, 0.7401, 0.6711], ["Si", 0.113, 0.5694, 0.6878], ["N", 0.0448, 0.3808, 0.8066], ["N", 0.6846, 0.9156, 0.7593], ["N", 0.5729, 0.3728, 0.7968], ["N", 0.1511, 0.567, 0.516], ["Al", 0.0232, 0.387, 0.6215], ["N", 0.6457, 0.7546, 0.5189], ["N", 0.9711, 0.1424, 0.7445], ["N", 0.8789, 0.6449, 0.6836], ["N", 0.1572, 0.0071, 0.7316], ["Al", 0.1941, 0.2508, 0.6281], ["Al", 0.719, 0.1799, 0.8138], ["N", 0.493, 0.6631, 0.7312], ["N", 0.0397, 0.6242, 0.8413], ["N", 0.8441, 0.6376, 0.4897], ["N", 0.6324, 0.7852, 0.853], ["Si", 0.7459, 0.1751, 0.6319], ["Al", 0.7925, 0.0718, 0.7308], ["N", 0.8524, 0.6099, 0.39], ["N", 0.3971, 0.9899, 0.5649], ["Si", 0.4387, 0.9542, 0.4661], ["N", 0.984, 0.5222, 0.4394], ["Al", 0.3227, 0.4163, 0.2995], ["N", 0.8934, 0.2924, 0.4855], ["Si", 0.9149, 0.0889, 0.3018], ["N", 0.1266, 0.2118, 0.8421], ["Si", 0.5702, 0.1382, 0.2624], ["Si", 0.3181, 0.4656, 0.5925], ["Si", 0.1397, 0.6628, 0.5673], ["N", 0.3932, 0.6082, 0.4515], ["Al", 0.9543, 0.7738, 0.5357], ["Al", 0.592, 0.9945, 0.3727], ["N", 0.768, 0.5601, 0.2857], ["N", 0.7483, 0.1425, 0.4034], ["N", 0.3974, 0.8138, 0.5041], ["Si", 0.8339, 0.3574, 0.7157], ["N", 0.9089, 0.885, 0.5008], ["Si", 0.1195, 0.8839, 0.3699], ["Al", 0.2069, 0.6058, 0.3083], ["N", 0.3326, 0.0073, 0.4662], ["Al", 0.1833, 0.3701, 0.8186], ["Al", 0.7352, 0.5723, 0.5481], ["N", 0.4642, 0.8996, 0.8605], ["N", 0.0105, 0.8267, 0.3222], ["Al", 0.5232, 0.7654, 0.3006], ["Si", 0.6319, 0.568, 0.3006], ["N", 0.3247, 0.4556, 0.7821], ["N", 0.2821, 0.7293, 0.5968], ["Si", 0.8559, 0.5389, 0.4468], ["Al", 0.7166, 0.4483, 0.3716], ["N", 0.7788, 0.4632, 0.5808], ["Al", 0.0843, 0.6211, 0.3889], ["N", 0.7129, 0.3881, 0.4433], ["N", 0.8514, 0.7075, 0.5911], ["N", 0.7895, 0.0841, 0.837], ["N", 0.3439, 0.7705, 0.3055], ["N", 0.8906, 0.2209, 0.5996], ["N", 0.2656, 0.8853, 0.7964], ["Al", 0.367, 0.688, 0.6433], ["N", 0.893, 0.9468, 0.8165], ["N", 0.4416, 0.5844, 0.6283], ["N", 0.5095, 0.454, 0.703], ["N", 0.5351, 0.5012, 0.442], ["N", 0.4287, 0.2541, 0.4199], ["Si", 0.5195, 0.1239, 0.5404], ["N", 0.9065, 0.7806, 0.8802], ["Si", 0.9864, 0.9218, 0.8562], ["Si", 0.4571, 0.3085, 0.6756], ["Al", 0.9199, 0.6567, 0.3226], ["Al", 0.9614, 0.1317, 0.8162], ["Si", 0.6495, 0.7699, 0.7368], ["N", 0.2641, 0.6006, 0.6984], ["Si", 0.9484, 0.6381, 0.7355], ["N", 0.2912, 0.2351, 0.6785], ["Al", 0.8975, 0.5915, 0.6208], ["N", 0.731, 0.7157, 0.7728], ["N", 0.4252, 0.0203, 0.243], ["Al", 0.4411, 0.4056, 0.7686], ["N", 0.728, 0.7719, 0.4135], ["N", 0.7895, 0.036, 0.5033], ["Al", 0.8342, 0.7593, 0.6558], ["N", 0.0564, 0.0996, 0.3183], ["Si", 0.3421, 0.5939, 0.754], ["N", 0.7528, 0.0517, 0.662], ["Al", 0.9546, 0.4564, 0.8213], ["Si", 0.682, 0.3333, 0.611], ["N", 0.4342, 0.9352, 0.3999], ["N", 0.5468, 0.8468, 0.2402], ["N", 0.7779, 0.5733, 0.8426], ["Si", 0.0376, 0.4441, 0.4743], ["N", 0.8884, 0.2254, 0.3121], ["Si", 0.23, 0.1588, 0.8389], ["N", 0.3348, 0.1983, 0.8873], ["N", 0.0936, 0.6538, 0.7343], ["N", 0.3402, 0.4401, 0.3696], ["N", 0.9929, 0.4047, 0.6944], ["Al", 0.7456, 0.4041, 0.2694], ["Si", 0.8353, 0.2092, 0.2463], ["Si", 0.4867, 0.2193, 0.7795], ["N", 0.0408, 0.5781, 0.3197], ["N", 0.6607, 0.1873, 0.5796], ["Al", 0.5647, 0.3749, 0.4723], ["Si", 0.5243, 0.5901, 0.6806], ["Si", 0.9368, 0.6776, 0.8453], ["N", 0.5161, 0.8278, 0.6055], ["Al", 0.9484, 0.41, 0.3097], ["N", 0.1355, 0.9925, 0.8375], ["Al", 0.0321, 0.051, 0.7039], ["Al", 0.8059, 0.1753, 0.5364], ["Si", 0.728, 0.4413, 0.8083], ["N", 0.5372, 0.3157, 0.6225], ["N", 0.5275, 0.117, 0.8082], ["N", 0.2409, 0.0382, 0.3549], ["N", 0.1383, 0.4069, 0.4384], ["N", 0.1811, 0.7935, 0.3861], ["Si", 0.7331, 0.929, 0.8219], ["N", 0.787, 0.3629, 0.3365], ["Al", 0.3692, 0.0822, 0.4024], ["Al", 0.5901, 0.6814, 0.4528], ["N", 0.8067, 0.9393, 0.5911], ["N", 0.743, 0.2974, 0.6633], ["N", 0.7788, 0.3448, 0.8418], ["Al", 0.7213, 0.2396, 0.4529], ["N", 0.1669, 0.0454, 0.5069], ["Al", 0.8592, 0.7574, 0.437], ["N", 0.0277, 0.1356, 0.4483], ["Al", 0.2334, 0.9401, 0.5243], ["N", 0.3266, 0.678, 0.8031], ["N", 0.1711, 0.3919, 0.6153], ["Al", 0.188, 0.7024, 0.7964], ["Si", 0.3183, 0.7954, 0.3703], ["Si", 0.1462, 0.9166, 0.7818], ["N", 0.608, 0.1089, 0.3231], ["N", 0.5764, 0.8457, 0.3608], ["N", 0.0191, 0.9068, 0.4139], ["Si", 0.1511, 0.2803, 0.4567], ["N", 0.5853, 0.2824, 0.2558], ["Al", 0.4183, 0.8739, 0.2522], ["Si", 0.8972, 0.0816, 0.6194], ["Si", 0.4128, 0.9679, 0.8195], ["Si", 0.4075, 0.856, 0.5695], ["N", 0.6355, 0.7036, 0.3119], ["N", 0.4549, 0.1922, 0.7163], ["Si", 0.6991, 0.8204, 0.3588], ["Al", 0.3207, 0.1767, 0.4843], ["H", 0.3498, 0.0297, 0.251], ["H", 0.1958, 0.462, 0.2414], ["H", 0.9332, 0.4268, 0.2118], ["H", 0.4955, 0.5143, 0.2268], ["H", 0.3081, 0.1434, 0.9184], ["H", 0.4271, 0.2327, 0.8801], ["H", 0.5383, 0.9642, 0.8813], ["H", 0.7588, 0.341, 0.8795]]}, "structure_after_r2scan": {"lattice_angstrom": [[12.271, 0.0, 0.0], [-6.135, 10.627, 0.0], [0.0, 0.0, 26.466]], "sites_fractional": [["Mo", 0.1485, 0.6448, 0.0559], ["Te", 0.8179, 0.3113, 0.9864], ["Te", 0.8184, 0.31, 0.1201], ["Mo", 0.3217, 0.9788, 0.0562], ["Te", 0.985, 0.6454, 0.9866], ["Te", 0.9827, 0.6427, 0.1247], ["Mo", 0.1521, 0.1467, 0.0548], ["Te", 0.8158, 0.8095, 0.9889], ["Te", 0.818, 0.8113, 0.1245], ["Mo", 0.3201, 0.4808, 0.0564], ["Te", 0.9869, 0.1428, 0.9848], ["Te", 0.989, 0.1472, 0.1231], ["Mo", 0.4816, 0.8053, 0.056], ["Te", 0.1532, 0.4801, 0.9874], ["Te", 0.1481, 0.4754, 0.1227], ["Mo", 0.485, 0.3098, 0.0554], ["Te", 0.1499, 0.9753, 0.9892], ["Te", 0.1522, 0.9786, 0.1231], ["Mo", 0.648, 0.6451, 0.0563], ["Te", 0.3195, 0.316, 0.9885], ["Te", 0.3191, 0.3114, 0.1238], ["Mo", 0.8248, 0.98, 0.055], ["Te", 0.4831, 0.6436, 0.987], ["Te", 0.4836, 0.6437, 0.1259], ["Mo", 0.6505, 0.145, 0.0545], ["Te", 0.3169, 0.8099, 0.9882], ["Te", 0.3172, 0.8098, 0.1244], ["Mo", 0.8201, 0.4804, 0.0545], ["Te", 0.486, 0.1439, 0.9873], ["Te", 0.4875, 0.146, 0.1244], ["Mo", 0.9821, 0.8072, 0.0562], ["Te", 0.6504, 0.479, 0.9877], ["Te", 0.652, 0.4776, 0.1233], ["Mo", 0.9852, 0.3082, 0.0531], ["Te", 0.6515, 0.9751, 0.9882], ["Te", 0.6545, 0.977, 0.1195], ["Si", 0.4739, 0.3448, 0.5697], ["N", 0.85, 0.4776, 0.7601], ["N", 0.8039, 0.2299, 0.7514], ["N", 0.245, 0.6261, 0.3805], ["N", 0.4937, 0.4837, 0.2623], ["Al", 0.9611, 0.9363, 0.3482], ["N", 0.4736, 0.2381, 0.5256], ["Si", 0.3192, 0.6466, 0.5008], ["N", 0.0478, 0.5637, 0.6211], ["Al", 0.6891, 0.9843, 0.2244], ["Al", 0.8725, 0.1361, 0.4489], ["Al", 0.4154, 0.478, 0.4937], ["N", 0.0395, 0.1195, 0.641], ["N", 0.6828, 0.1318, 0.2255], ["Al", 0.5258, 0.6946, 0.5674], ["N", 0.9871, 0.7764, 0.781], ["N", 0.2207, 0.4797, 0.2784], ["Si", 0.7539, 0.2122, 0.3458], ["Al", 0.6738, 0.8874, 0.6338], ["Al", 0.9923, 0.3024, 0.7462], ["Si", 0.2046, 0.1341, 0.3213], ["Si", 0.0408, 0.0047, 0.4702], ["Al", 0.4813, 0.3302, 0.2833], ["Si", 0.7847, 0.9042, 0.5258], ["Al", 0.7299, 0.7019, 0.8433], ["N", 0.1085, 0.781, 0.5459], ["N", 0.3386, 0.3394, 0.586], ["Si", 0.4536, 0.4034, 0.3927], ["N", 0.8842, 0.3755, 0.242], ["Al", 0.4728, 0.7636, 0.8402], ["N", 0.3369, 0.2154, 0.7881], ["Si", 0.8818, 0.8326, 0.761], ["N", 0.9048, 0.8943, 0.7043], ["Si", 0.2955, 0.1479, 0.7253], ["N", 0.2867, 0.3144, 0.481], ["N", 0.3705, 0.5686, 0.5415], ["N", 0.8636, 0.0849, 0.239], ["N", 0.5664, 0.4344, 0.3444], ["N", 0.5627, 0.4786, 0.5358], ["Si", 0.2864, 0.5225, 0.4066], ["N", 0.3132, 0.2596, 0.2928], ["N", 0.579, 0.0998, 0.4847], ["N", 0.8271, 0.9569, 0.3362], ["N", 0.6712, 0.7441, 0.6716], ["Si", 0.1152, 0.5721, 0.6879], ["N", 0.0464, 0.3809, 0.8073], ["N", 0.6868, 0.9198, 0.76], ["N", 0.5756, 0.3762, 0.7967], ["N", 0.1523, 0.5699, 0.5163], ["Al", 0.0259, 0.3899, 0.6214], ["N", 0.6458, 0.7574, 0.5186], ["N", 0.9732, 0.1449, 0.745], ["N", 0.882, 0.6484, 0.6835], ["N", 0.1599, 0.0109, 0.7315], ["Al", 0.1957, 0.2531, 0.6283], ["Al", 0.721, 0.1824, 0.8141], ["N", 0.4952, 0.6669, 0.7316], ["N", 0.0415, 0.6267, 0.8416], ["N", 0.8456, 0.6399, 0.4898], ["N", 0.6342, 0.7883, 0.8533], ["Si", 0.7484, 0.1782, 0.6318], ["Al", 0.7954, 0.0747, 0.7306], ["N", 0.8512, 0.6103, 0.3897], ["N", 0.3974, 0.993, 0.5657], ["Si", 0.4382, 0.9567, 0.466], ["N", 0.985, 0.5243, 0.4392], ["Al", 0.3234, 0.418, 0.2995], ["N", 0.8945, 0.2944, 0.485], ["Si", 0.9146, 0.0895, 0.3016], ["N", 0.1307, 0.214, 0.8432], ["Si", 0.5692, 0.1389, 0.2617], ["Si", 0.3198, 0.4676, 0.593], ["Si", 0.1413, 0.666, 0.5673], ["N", 0.3952, 0.6107, 0.4516], ["Al", 0.9549, 0.7763, 0.5356], ["Al", 0.5919, 0.9967, 0.3728], ["N", 0.7683, 0.5628, 0.2846], ["N", 0.7483, 0.1439, 0.4031], ["N", 0.3972, 0.8161, 0.5043], ["Si", 0.8358, 0.3596, 0.7158], ["N", 0.9089, 0.8863, 0.5004], ["Si", 0.1199, 0.8851, 0.3699], ["Al", 0.2069, 0.6069, 0.3084], ["N", 0.3312, 0.009, 0.4665], ["Al", 0.1862, 0.3724, 0.8192], ["Al", 0.736, 0.5739, 0.548], ["N", 0.4661, 0.9022, 0.8603], ["N", 0.0102, 0.8279, 0.3222], ["Al", 0.5209, 0.7653, 0.3005], ["Si", 0.6317, 0.5692, 0.3001], ["N", 0.3272, 0.4578, 0.7822], ["N", 0.283, 0.7326, 0.5973], ["Si", 0.8567, 0.5412, 0.4466], ["Al", 0.7157, 0.4477, 0.3723], ["N", 0.781, 0.4653, 0.581], ["Al", 0.0846, 0.6223, 0.3886], ["N", 0.7136, 0.3896, 0.4434], ["N", 0.8519, 0.7094, 0.5912], ["N", 0.7921, 0.0875, 0.838], ["N", 0.3443, 0.7718, 0.3054], ["N", 0.8929, 0.2245, 0.5996], ["N", 0.2682, 0.8881, 0.796], ["Al", 0.3695, 0.6921, 0.6434], ["N", 0.8944, 0.9494, 0.8167], ["N", 0.4434, 0.5876, 0.6284], ["N", 0.5124, 0.4578, 0.7029], ["N", 0.5349, 0.502, 0.442], ["N", 0.4283, 0.2545, 0.4196], ["Si", 0.5199, 0.1262, 0.5404], ["N", 0.9097, 0.7838, 0.8807], ["Si", 0.988, 0.9237, 0.8556], ["Si", 0.4587, 0.312, 0.6752], ["Al", 0.9187, 0.6575, 0.3224], ["Al", 0.9643, 0.1357, 0.817], ["Si", 0.6516, 0.7739, 0.737], ["N", 0.2667, 0.6034, 0.6984], ["Si", 0.9503, 0.6405, 0.7354], ["N", 0.293, 0.2383, 0.6786], ["Al", 0.8998, 0.5942, 0.6206], ["N", 0.7337, 0.7204, 0.7731], ["N", 0.424, 0.0202, 0.2417], ["Al", 0.4443, 0.4091, 0.7683], ["N", 0.7286, 0.7746, 0.4135], ["N", 0.7921, 0.0396, 0.5038], ["Al", 0.8362, 0.7623, 0.6557], ["N", 0.0566, 0.0996, 0.3176], ["Si", 0.344, 0.5965, 0.7541], ["N", 0.7553, 0.0548, 0.6619], ["Al", 0.9572, 0.4588, 0.8217], ["Si", 0.6835, 0.3352, 0.6109], ["N", 0.4335, 0.9383, 0.3996], ["N", 0.545, 0.8455, 0.2393], ["N", 0.7802, 0.5771, 0.8422], ["Si", 0.0384, 0.4464, 0.4743], ["N", 0.888, 0.2267, 0.3117], ["Si", 0.2322, 0.1578, 0.8394], ["N", 0.3377, 0.1757, 0.8854], ["N", 0.0955, 0.6561, 0.7346], ["N", 0.3405, 0.4417, 0.3697], ["N", 0.9944, 0.4074, 0.6948], ["Al", 0.7448, 0.4053, 0.2696], ["Si", 0.8335, 0.2103, 0.2462], ["Si", 0.4887, 0.2223, 0.7801], ["N", 0.0406, 0.5791, 0.3196], ["N", 0.6628, 0.1892, 0.5795], ["Al", 0.5651, 0.3765, 0.4724], ["Si", 0.5269, 0.5943, 0.6805], ["Si", 0.939, 0.6809, 0.8453], ["N", 0.5171, 0.83, 0.6055], ["Al", 0.9476, 0.4114, 0.3095], ["N", 0.1362, 0.9936, 0.8365], ["Al", 0.0342, 0.0542, 0.7038], ["Al", 0.8082, 0.1787, 0.5363], ["Si", 0.7304, 0.4443, 0.8085], ["N", 0.5386, 0.3173, 0.6224], ["N", 0.5312, 0.12, 0.8074], ["N", 0.2413, 0.0388, 0.3545], ["N", 0.1396, 0.4093, 0.4386], ["N", 0.1813, 0.7945, 0.3858], ["Si", 0.7353, 0.9324, 0.8227], ["N", 0.7858, 0.3639, 0.3362], ["Al", 0.3688, 0.0821, 0.4022], ["Al", 0.5906, 0.6824, 0.4523], ["N", 0.8085, 0.9416, 0.591], ["N", 0.7442, 0.2993, 0.6636], ["N", 0.7809, 0.3483, 0.8423], ["Al", 0.721, 0.2403, 0.453], ["N", 0.1667, 0.0493, 0.5081], ["Al", 0.86, 0.7606, 0.4374], ["N", 0.0281, 0.1376, 0.448], ["Al", 0.2333, 0.9434, 0.5248], ["N", 0.3272, 0.6789, 0.8036], ["N", 0.1731, 0.3939, 0.6163], ["Al", 0.1896, 0.7046, 0.7967], ["Si", 0.3187, 0.7973, 0.3701], ["Si", 0.1488, 0.9191, 0.7813], ["N", 0.6086, 0.1095, 0.3221], ["N", 0.5759, 0.8478, 0.3603], ["N", 0.0202, 0.9095, 0.4138], ["Si", 0.152, 0.2821, 0.4566], ["N", 0.5845, 0.2832, 0.2554], ["Al", 0.417, 0.8737, 0.2518], ["Si", 0.8991, 0.0842, 0.6189], ["Si", 0.4152, 0.9721, 0.8196], ["Si", 0.4081, 0.8591, 0.5697], ["N", 0.6332, 0.7037, 0.312], ["N", 0.457, 0.1969, 0.7168], ["Si", 0.698, 0.8214, 0.3586], ["Al", 0.3214, 0.177, 0.4836], ["H", 0.3492, 0.0306, 0.2502], ["H", 0.1958, 0.4645, 0.2412], ["H", 0.932, 0.4283, 0.2117], ["H", 0.4958, 0.5151, 0.2267], ["H", 0.3112, 0.1229, 0.9169], ["H", 0.4253, 0.2505, 0.8874], ["H", 0.5402, 0.9661, 0.8812], ["H", 0.7611, 0.3449, 0.8799]]}, "definitions": "The barrier for holes is the channel's valence edge less the insulator's, and that for electrons is the insulator's conduction edge less the channel's. By our own rule, the glass's valence edge passes over one filled level for every 20 anions, which in oxides usually puts it 0.2 to 0.7 eV under the highest, and with nitrogen can put it further. Its conduction edge passes over up to as many empty levels that are spread over fewer than ten atoms.", "run_times": ["r²SCAN and HSE06 on the channel in our DFT code, 2 runs (3 to 12 atoms): 17 to 235 s each on 16 vCPUs (AMD EPYC, Intel Xeon).", "melt, quench and vibrations of the glass with PET-MAD, 6 runs (130 atoms): 1,259 to 3,785 s each on 4 vCPUs (AMD EPYC, Intel Xeon).", "r²SCAN relaxation of the glass in our DFT code, 5 runs (130 atoms): 117 to 394 s each on 16 vCPUs (AMD EPYC, Intel Xeon).", "levels of the glass in our DFT code, once with HSE06 and twice with dielectric-dependent PBE0, 5 runs (130 atoms): 137 to 277 s each on 16 vCPUs (AMD EPYC, Intel Xeon).", "r²SCAN relaxation of the glass in our DFT code, with no result: 255 s on 16 vCPUs (Intel Xeon).", "melt and quench of the film with PET-MAD, 16 runs (197 atoms): 2,802 to 4,890 s each on 4 vCPUs (AMD EPYC).", "relaxation of the sheet on the film with PET-MAD and D3, 16 runs (233 atoms): 451 to 1,094 s each on 4 vCPUs (AMD EPYC).", "r²SCAN+rVV10 relaxation of the stack in our DFT code, 16 runs (233 atoms): 116 to 344 s each on 16 vCPUs (AMD EPYC, Intel Xeon)."]}